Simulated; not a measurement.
{"formula": "CrTi3Te8", "space_group": "R-3m", "property": "orbital make-up of the electronic states", "method": {"name": "r²SCAN+rVV10, with Löwdin's projections of the states", "program": "our DFT code", "known_error": "In our tests on 61 crystals, our DFT code and VASP agreed within 0.05 eV on a centre and 1 point on a share nine times in ten, but another choice of orbitals often changes a share by 10 to 60% of itself, and typically moves a centre by 0.1 eV, or by 0.3 for an early metal's d and 0.7 for a metal's p."}, "notes": ["Our DFT code projects the states on free atoms' orbitals, made orthogonal by Löwdin's method, and our own script averages over energy, so counts and shares are approximate.", "A shell's centre is the mean energy of the middle 80% of its filled states, over all its element's atoms, and its marks are the means around their 10% and 90% points. Its count includes its share of the bonds, so a formally empty shell has one too.", "Energies are from the Fermi level, and states are counted down to −17 eV. A shell may have gaps between its marks, so its centre is a mean and needn't be a level. Weight in a distant band can pull a mark far out, and the centre too.", "Densities of states are of both spins, and are converged to about 5%, except beside narrow peaks and in dips. Those at the Fermi level are averaged over about 0.1 eV, so beside a steep edge they take in its tail.", "The rest of the states lies in shells that aren't named, such as most elements' outer s, or in no orbital, as between the atoms. Most metals' empty p shells aren't projected on, so their neighbours' counts and shares take in part of that weight.", "These states are calculated without spin–orbit coupling, which would split Te 5p.", "The remaining notes are on the crystal's structure and ground state.", "r²SCAN+rVV10 can give a metal moments that are too large, or that the real one lacks, and can choose the wrong order."], "values": {"filled_shells": {"Cr 3d": {"electrons_per_atom": 4.9, "centre_eV": -2.03, "lower_mark_eV": -4.1, "upper_mark_eV": -0.9}, "Ti 3d": {"electrons_per_atom": 2.8, "centre_eV": -2.23, "lower_mark_eV": -5.7, "upper_mark_eV": -0.8}, "Te 5s": {"electrons_per_atom": 1.8, "centre_eV": -10.97, "lower_mark_eV": -11.8, "upper_mark_eV": -8.1}, "Te 5p": {"electrons_per_atom": 4.4, "centre_eV": -2.57, "lower_mark_eV": -4.4, "upper_mark_eV": -0.9}}, "states_at_the_fermi_level_per_eV_per_atom": 0.29, "mean_states_per_eV_per_atom_in_ranges_from_the_fermi_level": {"−1.5 to 0 eV": 0.67, "−0.3 to 0 eV": 0.31, "0 to 0.3 eV": 0.29, "0 to 1.5 eV": 0.76}, "shares_at_the_fermi_level_percent": {"Te 5p": 57, "Ti 3d": 35, "Cr 3d": 5, "Te 5s": 1, "the rest": 3}, "states_at_the_fermi_level_per_eV_per_atom_of_its_element": {"Cr 3d": 0.16, "Ti 3d": 0.41, "Te 5s": 0.003, "Te 5p": 0.24}}, "structure": {"cell": {"a": 7.513, "c": 20.558}, "sites": [["Cr", "3a", 0, 0, 0], ["Ti", "9e", 0.5, 0, 0], ["Te", "6c", 0, 0, 0.25], ["Te", "18h", 0.1649, 0.8351, 0.0824]], "relaxed_in": "r²SCAN+rVV10", "starting_structure": "a calculated one from the Alexandria database"}, "ground_state": {"method": "r²SCAN+rVV10", "program": "our DFT code", "energy_above_hull_meV_per_atom": 13, "magnetic_order": "antiferromagnetic"}, "notes_on_the_results": {"notes": ["Within 1.5 eV of the Fermi level the density of states, per eV and atom and averaged over about 0.1 eV, is highest (1.99) at the upper end of that range. Within 1.5 eV of the Fermi level it is lowest (0.29) at +0.10 eV."]}, "run_times": {"this_property": ["Our DFT code, r²SCAN+rVV10 single point with density of states (24 atoms, 100 k-points, 432-point k-mesh for the density of states, spin-polarised): 12 min on 16 vCPUs (AMD EPYC)."]}}